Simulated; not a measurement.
{"formula": "BaHf(PO4)2", "space_group": "P-3", "property": "electric field gradients and quadrupole couplings", "method": {"name": "r²SCAN", "program": "dft", "known_error": "In our tests on 74 crystals, 83 quadrupole couplings of various elements lay typically 10% from the measured ones, and within 25% four times in five, though small ones can be far off."}, "notes": ["The gradients are for atoms at rest. Vzz is the tensor's principal value of largest size. A coupling is the size of eQVzz/h, for the isotope's tabulated quadrupole moment Q (Stone, IAEA, INDC(NDS)-0833, 2021). A site's number counts its element's sites in the structure's order.", "Spin–orbit coupling is left out, which can move the gradients at and beside Hf. In our tests it moved some heavy elements' by next to nothing, and Bi's in Bi₂Se₃ by over half.", "The remaining notes are on the crystal's structure and ground state.", "The gap in r²SCAN is typically 20 to 30% too narrow, by our tests."], "structure": {"cell": {"a": 5.118, "c": 7.669}, "sites": [["Ba", "1a", 0, 0, 0], ["Hf", "1b", 0, 0, 0.5], ["P", "2d", "1/3", "2/3", 0.263], ["O", "2d", "1/3", "2/3", 0.0664], ["O", "6g", 0.0997, 0.3523, 0.3333]], "relaxed_in": "r²SCAN", "starting_structure": "a calculated one from the Alexandria database"}, "values": {"sites": {"Ba": {"Vzz_1e21_V_per_m2": 3.6, "asymmetry": 0.0, "isotope": "137Ba", "quadrupole_coupling_size_MHz": 20.6, "highest_NQR_line_MHz": 10.3}, "Hf": {"Vzz_1e21_V_per_m2": -11.5, "asymmetry": 0.0, "isotope": "177Hf", "quadrupole_coupling_size_MHz": 936, "highest_NQR_line_MHz": 201}, "P": {"Vzz_1e21_V_per_m2": -3.11, "asymmetry": 0.0}, "O1": {"Vzz_1e21_V_per_m2": 7.37, "asymmetry": 0.0, "Vzz_axis": "along c (towards a neighbouring P)", "isotope": "17O", "quadrupole_coupling_size_MHz": 4.56, "highest_NQR_line_MHz": 1.37}, "O2": {"Vzz_1e21_V_per_m2": 8.86, "asymmetry": 0.1, "Vzz_axis": "towards a neighbouring P", "isotope": "17O", "quadrupole_coupling_size_MHz": 5.49, "highest_NQR_line_MHz": 1.64}}}, "ground_state": {"method": "r²SCAN", "program": "dft", "energy_above_hull_meV_per_atom": 0, "magnetic_order": "none"}, "notes_on_the_results": {"notes": ["By Löwdin's projections, O1's p orbital along the axis of Vzz holds 1.57 electrons, and the two across it 1.75 each on average; O2's p orbital along the axis of Vzz holds 1.55 electrons, and the two across it 1.77 each on average. These counts move charge from anions to cations, so they compare only between sites with like neighbours, and to about 0.03 electron. In our tests such counts followed large changes of a gradient, but not always those of about 10%."]}, "run_times": {"this_property": ["r²SCAN single point with electric field gradients (12 atoms, 288 k-points): 19 s on 4 vCPUs (AMD EPYC).", "r²SCAN single point (12 atoms, 288 k-points): 19 s on 4 vCPUs (AMD EPYC).", "Together these used 2.5 vCPU-minutes."]}}